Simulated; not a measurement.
{"formula": "BiCr4Se8", "space_group": "R-3m", "property": "orbital make-up of the electronic states", "method": {"name": "r²SCAN, with Löwdin's projections of the states", "program": "our DFT code", "known_error": "In our tests on 61 crystals, our DFT code and VASP agreed within 0.05 eV on a centre and 1 point on a share nine times in ten, but another choice of orbitals often changes a share by 10 to 60% of itself, and typically moves a centre by 0.1 eV, or by 0.3 for an early metal's d and 0.7 for a metal's p."}, "notes": ["Our DFT code projects the states on free atoms' orbitals, made orthogonal by Löwdin's method, and our own script averages over energy, so counts and shares are approximate.", "A shell's centre is the mean energy of the middle 80% of its filled states, over all its element's atoms, and its marks are the means around their 10% and 90% points. Its count includes its share of the bonds, so a formally empty shell has one too.", "Energies are from the Fermi level, and states are counted down to −17 eV. A shell may have gaps between its marks, so its centre is a mean and needn't be a level. Weight in a distant band can pull a mark far out, and the centre too.", "Densities of states are of both spins, and are converged to about 5%, except beside narrow peaks and in dips. Those at the Fermi level are averaged over about 0.1 eV, so beside a steep edge they take in its tail.", "The rest of the states lies in shells that aren't named, such as most elements' outer s, or in no orbital, as between the atoms. Most metals' empty p shells aren't projected on, so their neighbours' counts and shares take in part of that weight.", "These states are calculated without spin–orbit coupling, which would split Bi 6p and Se 4p.", "The remaining notes are on the crystal's structure and ground state.", "Without a U, r²SCAN can turn an insulating sulfide or selenide with moments into a metal, as r²SCAN did GaV₄S₈ in our tests, though most such metals had no gap in HSE06 either.", "r²SCAN can give a metal moments that are too large, or that the real one lacks, and can choose the wrong order."], "structure": {"cell": {"a": 7.277, "c": 20.415}, "sites": [["Bi", "3a", 0, 0, 0], ["Cr", "3b", 0, 0, 0.5], ["Cr", "9d", 0.5, 0, 0.5], ["Se", "6c", 0, 0, 0.2369], ["Se", "18h", 0.1669, 0.8331, 0.0971]], "relaxed_in": "r²SCAN", "starting_structure": "a calculated one from the Alexandria database"}, "values": {"filled_shells": {"Bi 6s": {"electrons_per_atom": 1.9, "centre_eV": -11.07, "lower_mark_eV": -14.3, "upper_mark_eV": -4.9}, "Bi 6p": {"electrons_per_atom": 2.1, "centre_eV": null, "lower_mark_eV": null, "upper_mark_eV": -1.7}, "Cr 3d": {"electrons_per_atom": 4.7, "centre_eV": -2.07, "lower_mark_eV": -4.7, "upper_mark_eV": -0.8}, "Se 4p": {"electrons_per_atom": 4.6, "centre_eV": -2.71, "lower_mark_eV": -4.8, "upper_mark_eV": -0.8}}, "states_at_the_fermi_level_per_eV_per_atom": 0.38, "mean_states_per_eV_per_atom_in_ranges_from_the_fermi_level": {"−1.5 to 0 eV": 0.82, "−0.3 to 0 eV": 0.44, "0 to 0.3 eV": 0.27, "0 to 1.5 eV": 0.18}, "shares_at_the_fermi_level_percent": {"Se 4p": 71, "Cr 3d": 24, "Bi 6p": 2, "the rest": 3}, "states_at_the_fermi_level_per_eV_per_atom_of_its_element": {"Bi 6s": 0.015, "Bi 6p": 0.074, "Cr 3d": 0.3, "Se 4p": 0.43}}, "ground_state": {"method": "r²SCAN", "program": "our DFT code", "energy_above_hull_meV_per_atom": 62, "magnetic_order": "ferromagnetic"}, "notes_on_the_results": {"notes": ["Part of Bi 6p lies far down, among the s bands, which pull its lower mark down to −12.3 eV, and can pull its centre too, which comes out at −4.95 eV, so neither is given as a value.", "Within 1.5 eV of the Fermi level the density of states, per eV and atom and averaged over about 0.1 eV, is highest (1.38) at −1.40 eV. Within 1.5 eV of the Fermi level it is lowest (0.11) at +1.10 eV."]}, "run_times": {"this_property": ["Our DFT code, r²SCAN single point with density of states (13 atoms, 6×6×6 k-mesh, 11×11×11 k-mesh for the density of states, spin-polarised): 69 s on 16 vCPUs (AMD EPYC)."]}}